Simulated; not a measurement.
{"formula": "AgReO4", "space_group": "I4_1/a", "property": "Seebeck coefficient against doping and temperature", "of": {"carriers": "holes"}, "method": {"name": "Boltzmann equation at a constant relaxation time, on r²SCAN's bands with spin–orbit coupling", "program": "The DFT code and BoltzTraP2 26.3.1", "known_error": "In our only tests with gaps over 1 eV in r²SCAN, on three oxides and TiCoSb, whose gaps reach 2.2 eV, it fell short of all 14 measured coefficients, typically by a third."}, "notes": ["BoltzTraP2 interpolated the bands from 183 k-points that symmetry leaves distinct, and misses further points near the edges by about 1 meV.", "Each mass is that of one parabolic band with as many holes and the same conductivity or Seebeck coefficient.", "The values without an axis are for grains of all orientations side by side.", "While one sign of carrier conducts, the coefficient depends on how the relaxation time changes with energy, and not on its length. The second set of values has scattering in proportion to the density of states, which in doped crystals missed measurements by more, nearly always falling short, and sometimes had the wrong sign.", "Doping only moves the Fermi level in the static crystal's bands, which is crude at 10²¹ per cm³. Phonon drag and polarons are left out, and whether the crystal can be so doped or so heated isn't calculated.", "The remaining notes are on the crystal's structure and ground state.", "r²SCAN puts Cu's and Ag's filled d levels too high, so such a compound's gap is typically 0.8 to 1.5 eV too narrow, and can close."], "caution": "Some of these results are doubtful; see the notes after them.", "values": {"net_doping_per_cm3": [1e+18, 1e+19, 1e+20, 1e+21], "seebeck_coefficient_microvolt_per_K": {"300 K": [796, 598, 400, 201], "600 K": [843, 645, 446, 247], "900 K": [871, 673, 474, 276]}, "seebeck_coefficient_with_scattering_by_density_of_states_microvolt_per_K": {"300 K": [771, 572, 375, 190], "600 K": [844, 645, 447, 250], "900 K": [869, 671, 472, 273]}, "seebeck_coefficient_by_axis_microvolt_per_K": {"a": {"300 K": [796, 598, 400, 201], "600 K": [841, 642, 444, 244], "900 K": [867, 669, 470, 271]}, "c": {"300 K": [799, 601, 404, 220], "600 K": [914, 715, 517, 323], "900 K": [949, 751, 553, 354]}}, "conductivity_over_relaxation_time_1e18_per_ohm_m_s": {"300 K": [0.0051, 0.051, 0.5, 4.6], "600 K": [0.0032, 0.032, 0.32, 3.0], "900 K": [0.0024, 0.024, 0.24, 2.3]}, "conductivity_over_relaxation_time_by_axis_1e18_per_ohm_m_s": {"a": {"300 K": [0.0074, 0.074, 0.73, 6.8], "600 K": [0.0046, 0.046, 0.46, 4.4], "900 K": [0.0034, 0.034, 0.34, 3.2]}, "c": {"300 K": [0.0004, 0.004, 0.04, 0.35], "600 K": [0.00035, 0.0035, 0.035, 0.35], "900 K": [0.00038, 0.0038, 0.038, 0.38]}}, "fermi_level_below_the_valence_band_top_eV": {"300 K": [-0.19, -0.13, -0.07, -0.01], "600 K": [-0.43, -0.31, -0.19, -0.06], "900 K": [-0.68, -0.5, -0.32, -0.14]}, "conductivity_mass_in_electron_masses": {"300 K": [5.6, 5.6, 5.6, 6.1], "600 K": [8.8, 8.8, 8.8, 9.3], "900 K": [12, 12, 12, 12]}, "seebeck_mass_in_electron_masses": {"300 K": [10, 10, 10, 9.7], "600 K": [7.5, 7.5, 7.5, 7.1], "900 K": [6.2, 6.2, 6.2, 6.0]}, "highest_power_factor_over_relaxation_time_1e10_W_per_m_K2_s": {"300 K": 19, "600 K": 18, "900 K": 17}, "doping_at_that_power_factor_per_cm3": {"300 K": 1e+21, "600 K": 1e+21, "900 K": 1e+21}, "seebeck_coefficient_at_that_power_factor_microvolt_per_K": {"300 K": 201, "600 K": 247, "900 K": 276}, "gap_of_these_bands_eV": 2.37}, "structure": {"origin_choice": 2, "cell": {"a": 5.366, "c": 11.583}, "sites": [["Ag", "4a", 0, 0.25, 0.125], ["Re", "4b", 0, 0.25, 0.625], ["O", "16f", 0.1361, 0.02, 0.7097]], "relaxed_in": "r²SCAN", "starting_structure": "a measured one from the Crystallography Open Database"}, "ground_state": {"method": "r²SCAN", "program": "dft", "energy_above_hull_meV_per_atom": 0, "magnetic_order": "none"}, "notes_on_the_results": {"notes": ["The holes are so heavy that they may hop rather than move in bands, which the calculation assumes.", "The bands have a gap of 2.37 eV, against a gap of 2.45 eV without spin–orbit coupling.", "Within 0.3 eV of their top, the valence bands have maxima at a point near k = (0.17, 0.33, 0) (4 valleys) and at a point near k = (0, 0, 0.78) (one valley, 0.21 eV lower). Here k is in the reciprocal axes of the conventional cell. Valleys with a barrier of under 15 meV between them count as one.", "The highest power factor is sought among the dopings of 10¹⁷ to 10²¹ per cm³ that give the coefficient the carriers' own sign, and leave the Fermi level within 0.5 eV of the gap. At 300, 600 and 900 K it is still rising at one of those limits."]}, "run_times": {"this_property": ["r²SCAN+SOC single point with band energies, 3 runs (12 atoms, 75 k-points): from 6 s (bands at 11 k-points) to 25 s (bands at 173 k-points) on 16 vCPUs (Intel Xeon), summing to 41 s.", "BoltzTraP2, band interpolation and Boltzmann transport (12 atoms, 14 bands, 183 irreducible k-points): 11 s on 4 vCPUs (Intel Xeon).", "BoltzTraP2, band interpolation and search for valleys (12 atoms, 14 bands, 183 irreducible k-points): 3 s on 4 vCPUs (Intel Xeon).", "Together these used 12 vCPU-minutes."]}}